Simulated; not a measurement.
{"formula": "Cs2NaRh3F12", "space_group": "R-3m", "property": "spin–orbit splittings at the band edges", "method": {"name": "r²SCAN with spin–orbit coupling", "program": "dft", "known_error": "In our tests on 11 semiconductors with no atom heavier than tellurium, r²SCAN's split-off energies were typically 5% under the measured ones (in Carrier and Wei, arXiv:cond-mat/0403409), while its gaps are usually too narrow, and its spin splittings have had only one test against measurement (Sakano et al., arXiv:1205.3005)."}, "notes": ["The bands, and so the gap, were made self-consistent with spin–orbit coupling, with no atom moved.", "The crystal has an inversion, which with time reversal keeps every level twofold, so no band's spins are split.", "Coordinates of k are in the reciprocal axes of the conventional cell.", "The remaining notes are on the crystal's structure and ground state.", "In our tests on compounds of Rh, Ir, Pd, Pt or Au with oxygen or a halogen, the gap in r²SCAN was typically 30 to 50% narrower than HSE06's, which may itself be too wide."], "structure": {"cell": {"a": 7.354, "c": 18.981}, "sites": [["Cs", "6c", 0, 0, 0.3726], ["Na", "3a", 0, 0, 0], ["Rh", "9d", 0.5, 0, 0.5], ["F", "18h", 0.137, 0.863, 0.1825], ["F", "18h", 0.1483, 0.8517, 0.936]], "relaxed_in": "r²SCAN", "starting_structure": "a calculated one from the Alexandria database"}, "values": {"r²SCAN_gap_without_the_coupling_eV": 1.54, "r²SCAN_gap_with_the_coupling_eV": 1.41, "valence_top_at": "zone-boundary point k = (0, 0, 1.5)", "conduction_bottom_at": "Γ", "valence_spin_splitting_meV": 0, "valence_spin_splitting_coefficient_α_eV_Å": 0, "conduction_spin_splitting_meV": 0, "conduction_spin_splitting_coefficient_α_eV_Å": 0}, "ground_state": {"method": "r²SCAN", "program": "dft", "energy_above_hull_meV_per_atom": 8, "magnetic_order": "none"}, "notes_on_the_results": {"notes": ["Without the coupling, neither edge is a threefold level that lies clear of the other bands, so no split-off energy is given.", "The remaining notes are on the crystal's structure and ground state.", "The crystal lies 8 meV per atom above another structure of this formula, one built by analogy with a form of Cs₂NaCr₃F₁₂, in space group P2_1/m."]}, "run_times": {"this_property": ["r²SCAN+SOC single point with band energies (18 atoms, 3×3×3 k-mesh, with a search for the band edges over many further k-points): 8 s on 16 vCPUs (AMD EPYC)."]}}